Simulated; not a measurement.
{"formula": "TlGdCu2F8", "space_group": "I422", "property": "Bader charges", "method": {"name": "r²SCAN+U (U = 3 eV on Cu), with Bader's analysis of the density", "program": "our DFT code", "known_error": "In our tests on over 100 crystals, our DFT code's and VASP's mean charges of an element differed by 0.01 e in the median, and by about 0.3 e at most, in perchlorates, where our DFT code's match a calculation with all the electrons."}, "notes": ["A Bader charge is not an oxidation state: in a salt it's usually smaller, and in an alloy it also counts how the atoms share the space.", "Our own script averages the atoms' charges, and gives any maximum of the density on a bond between two like atoms of a non-metal or metalloid to those atoms.", "The values leave out spin–orbit coupling.", "The remaining notes are on the crystal's structure and ground state.", "In our tests on five chlorides and bromides, the gap in r²SCAN with a U was up to 1.5 eV too narrow. We have tested no fluoride, whose gap may be several eV too narrow.", "r²SCAN+U can choose the wrong magnetic order, or give one to a crystal that really has none.", "Where Cu is beyond divalent, the gap and the moments can be false: r²SCAN with a U gave both to LaCuO₃, whose films are paramagnetic metals (Wang et al., arXiv:2504.07369, 2025)."], "caution": "The crystal's structure or ground state is in some doubt; see the notes after the results.", "structure": {"cell": {"a": 5.848, "c": 10.307}, "sites": [["Tl", "2a", 0, 0, 0], ["Gd", "2b", 0, 0, 0.5], ["Cu", "4d", 0, 0.5, 0.25], ["F", "16k", 0.1307, 0.3033, 0.6247]], "relaxed_in": "r²SCAN+U (U = 3 eV on Cu)", "starting_structure": "a calculated one, made by putting other elements into a structure from the Materials Project or the Crystallography Open Database and relaxing it with the learned potential PET-OMat"}, "values": {"mean_charges_e": {"Tl": 0.91, "Gd": 2.38, "Cu": 1.41, "F": -0.76}, "mean_basin_volumes_Å3": {"Tl": 27.1, "Gd": 13.7, "Cu": 11.3, "F": 14.1}}, "ground_state": {"method": "r²SCAN+U", "program": "our DFT code", "energy_above_hull_meV_per_atom": 40, "magnetic_order": "ferromagnetic", "kind_of_order_is_decided_in_this_method": false}, "notes_on_the_results": {"notes": ["The remaining notes are on the crystal's structure and ground state.", "The magnetic order is undecided, since the lowest states are too close to rank with confidence.", "The gap depends on the order: in r²SCAN+U and on the same k-points, another state, with opposed spins and no net moment, has a gap that is 0.07 eV wider."]}, "run_times": {"this_property": ["Our DFT code, r²SCAN+U single point with Bader charges (12 atoms, 256 k-points, spin-polarised): 3.0 min on 4 vCPUs (Intel Xeon)."]}}